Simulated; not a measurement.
{"material": "Ti(0001) on Sr-ended SrHfO₃(010) (orthorhombic perovskite structure)", "family": "metal films on oxides and halides", "design": {"metal": "Ti(0001)", "substrate": "SrHfO3(010):Sr"}, "interface": "Ti(0001) on Sr-ended SrHfO₃(010) (orthorhombic perovskite structure)", "metal_structure": "hcp", "model": "A clean film on a clean face, at 0 K. It is strained to a common cell with at least six of its atoms to a layer, and never to a smaller one or a multiple of that, even where the two lattices match, so it usually meets the face at many different sites. The work of adhesion is the work to part them, or twice the metal's surface energy if that is less. The contact angle follows from it by the Young–Dupré equation.", "method": "r²SCAN+rVV10 with PAW at 450 eV, in the DFT code. The learned potential PET-MAD searched for the face's reconstruction and the film's placing, and DFT relaxed the lowest that it found, with the ceramic's lower half held and the film's outer layers rigid. There is no dipole correction. Each material's crystal and surface energy, and an insulator's band edges, were calculated once beforehand, and aren't among this design's timed runs.", "check_against_measurements": {"summary": "The work of adhesion was compared with published wetting, mostly read at second hand (Harding 1970, Ogino 1973, Li 1992, Gladkikh 2015, and others). Nearly all is of liquid drops, whose works were divided by 0.78, the median ratio of the liquids' measured tensions to the calculated surface energies. On 46 pairs, changes were 0.73 J/m² off, against 0.84 for predicting none, but changes of substrate alone were no better than predicting none, and Fe, Co and Ni on silica came out about 1 J/m² too low. So the least change is supported only for a change of metal. A single contact angle, fitted to all pairs, does better, at 0.60. Pairs that reacted in the laboratory were left out, though some are allowed here, such as Ti on MgO. The angle was not scored, and the height and the barrier are unchecked. Three pairs that were found later, on Y₂O₃ and BaTiO₃, were missed by 0.4 to 0.6 J/m², and leave those figures nearly as they are. Only 16 of the listed crystals were compared, so the rest are unchecked, as are films of Sb, Bi and compounds.", "properties": {"work of adhesion": {"bar": "missed, with an error in a change of 0.73 J/m² where at most 0.45 was allowed, and 73% of signs right where 80% were needed", "least_change_taken_as_resolved": "0.8 J/m²"}}, "failed": {"a work of adhesion's change between two substrates": "an error in a change of 0.68 J/m², against a bar of 0.45 and 0.60 for predicting no change"}}, "warnings": ["This face's ending names its highest atoms, or an ionic crystal's highest cation, which needn't make up its whole outer plane."], "work_of_adhesion_J_per_m2": 1.82, "work_to_part_J_per_m2": 1.82, "work_to_part_before_sides_relax_J_per_m2": 2.65, "work_to_part_by_PET_MAD_J_per_m2": 1.59, "contact_angle_degrees": 104, "metal_surface_energy_J_per_m2": 2.4, "ceramic_surface_energy_mean_of_both_faces_J_per_m2": 1.52, "first_layer_above_highest_ceramic_atom_angstrom": 2.48, "first_layer_to_nearest_ceramic_atom": {"Ti–Sr": {"least_angstrom": 3.19, "mean_angstrom": 3.31}, "Ti–O": {"least_angstrom": 1.97, "mean_angstrom": 3.03}, "Ti–Hf": {"least_angstrom": 4.04, "mean_angstrom": 4.84}}, "in_the_top_angstrom_of_a_cell_of_the_bare_face": "2 O and 2 Sr", "area_angstrom2": 99.8, "film_principal_strains": [0.0212, -0.06], "angle_as_laid_between_film_shortest_in_plane_bond_and_face_shortest_repeat_degrees": 0.0, "k_mesh": [5, 2, 1], "electron_barrier_with_HSE06_edges_eV": 1.15, "ceramic_HSE06_gap_on_its_mesh_eV": 5.88, "barrier_range_over_the_middle_atoms_eV": 0.69, "barrier_definition": "The bulk's HSE06 conduction edge, lined up on the electrostatic potential at the slab's middle atoms, less the slab's r²SCAN+rVV10 Fermi level. The range is the span of those atoms' line-ups. That span is between single sites of a thin, relaxed slab, and isn't the mean's error. In 173 test designs the innermost atoms alone moved the mean by at most about 0.25 eV.", "bulk_HSE06_and_r2SCAN_edges_seconds_on_16_CPUs": 79, "crystals": ["SrHfO₃ is indexed in Pnma, with a = 5.781 Å, b = 8.139 Å, c = 5.754 Å, as DFT relaxed it. It started from the Materials Project's entry mp-3378, which PET-MAD relaxed first."], "structure_relaxed_by_PET_MAD": {"cell_angstrom": [[5.754, 0.0, 0.0], [0.0, 17.343, 0.0], [0.0, 0.0, 27.165]], "elements": ["Sr", "Sr", "Sr", "Sr", "Sr", "Sr", "O", "O", "O", "O", "O", "O", "O", "O", "O", "O", "O", "O", "Hf", "Hf", "Hf", "Hf", "Hf", "Hf", "O", "O", "O", "O", "O", "O", "Sr", "Sr", "Sr", "Sr", "Sr", "Sr", "O", "O", "O", "O", "O", "O", "O", "O", "O", "O", "O", "O", "Hf", "Hf", "Hf", "Hf", "Hf", "Hf", "O", "O", "O", "O", "O", "O", "Ti", "Ti", "Ti", "Ti", "Ti", "Ti", "Ti", "Ti", "Ti", "Ti", "Ti", "Ti", "Ti", "Ti", "Ti", "Ti", "Ti", "Ti", "Ti", "Ti", "Ti", "Ti", "Ti", "Ti", "Ti", "Ti", "Ti", "Ti", "Ti", "Ti", "Ti", "Ti", "Ti", "Ti", "Ti", "Ti", "Ti", "Ti", "Ti", "Ti", "Ti", "Ti", "Ti", "Ti", "Ti", "Ti", "Ti", "Ti", "Ti", "Ti", "Ti", "Ti", "Ti", "Ti", "Ti", "Ti"], "positions_angstrom": [[5.712, 11.677, 11.719], [5.776, 0.096, 11.593], [5.795, 5.691, 11.585], [2.82, 14.584, 11.579], [2.872, 2.856, 11.577], [2.915, 8.685, 11.758], [5.384, 14.665, 11.844], [5.437, 2.857, 11.845], [5.494, 8.286, 11.889], [3.204, 17.306, 11.849], [3.25, 5.486, 11.853], [3.135, 11.895, 11.883], [1.448, 13.075, 10.025], [1.513, 1.5, 10.009], [1.612, 7.306, 10.048], [1.334, 15.988, 9.993], [1.384, 4.37, 9.981], [1.363, 10.175, 10.177], [2.868, -0.024, 9.746], [2.902, 5.739, 9.772], [2.842, 11.571, 9.822], [-0.029, 14.458, 9.764], [0.007, 2.863, 9.742], [0.037, 8.616, 9.828], [4.384, 12.912, 9.525], [4.412, 1.326, 9.532], [4.462, 7.073, 9.514], [4.18, 15.784, 9.46], [4.239, 4.205, 9.47], [4.236, 10.014, 9.748], [2.909, 14.3, 7.725], [2.909, 2.738, 7.725], [2.909, 8.519, 7.725], [5.721, 17.191, 7.725], [5.721, 5.629, 7.725], [5.721, 11.41, 7.725], [2.471, 11.649, 7.725], [2.471, 0.087, 7.725], [2.471, 5.868, 7.725], [0.405, 14.539, 7.725], [0.405, 2.977, 7.725], [0.405, 8.758, 7.725], [4.238, 15.82, 6.043], [4.238, 4.258, 6.043], [4.238, 10.039, 6.043], [4.392, 12.93, 6.042], [4.392, 1.368, 6.042], [4.392, 7.149, 6.042], [0.056, 14.429, 5.801], [0.056, 2.867, 5.801], [0.056, 8.648, 5.801], [2.821, 17.32, 5.801], [2.821, 5.758, 5.801], [2.821, 11.539, 5.801], [1.328, 16.001, 5.5], [1.328, 4.439, 5.5], [1.328, 10.22, 5.5], [1.549, 13.111, 5.503], [1.549, 1.549, 5.503], [1.549, 7.33, 5.503], [3.274, 17.296, 13.81], [6.155, 17.691, 14.848], [5.363, 20.246, 13.803], [3.339, 22.606, 13.804], [8.225, 19.869, 14.854], [6.208, 22.827, 14.832], [5.62, 25.363, 13.818], [4.342, 27.452, 14.997], [8.615, 24.905, 14.995], [7.209, 27.465, 14.928], [5.772, 29.98, 14.956], [5.301, 32.276, 13.792], [8.774, 29.545, 13.809], [8.185, 32.078, 14.845], [5.498, 16.098, 16.648], [8.424, 16.488, 16.715], [7.084, 18.796, 17.165], [5.935, 21.072, 16.66], [4.292, 18.776, 16.844], [8.851, 21.466, 16.674], [7.364, 23.665, 17.125], [6.029, 25.91, 16.683], [4.569, 23.708, 16.971], [8.879, 26.332, 17.147], [8.422, 28.983, 16.68], [6.9, 31.216, 17.106], [5.634, 28.574, 17.132], [9.843, 31.16, 16.959], [3.854, 17.251, 19.352], [6.731, 17.251, 19.352], [5.498, 19.728, 19.352], [4.265, 22.206, 19.352], [8.375, 19.728, 19.352], [7.142, 22.206, 19.352], [5.909, 24.684, 19.352], [4.676, 27.161, 19.352], [8.786, 24.684, 19.352], [7.553, 27.161, 19.352], [6.32, 29.639, 19.352], [5.087, 32.117, 19.352], [9.197, 29.639, 19.352], [7.964, 32.117, 19.352], [5.224, 16.425, 21.665], [8.101, 16.425, 21.665], [6.868, 18.903, 21.665], [5.635, 21.38, 21.665], [3.991, 18.903, 21.665], [8.512, 21.38, 21.665], [7.279, 23.858, 21.665], [6.046, 26.335, 21.665], [4.402, 23.858, 21.665], [8.923, 26.335, 21.665], [7.69, 28.813, 21.665], [6.457, 31.29, 21.665], [4.813, 28.813, 21.665], [9.334, 31.29, 21.665]]}, "structure_relaxed_by_DFT": {"cell_angstrom": [[5.754, 0.0, 0.0], [0.0, 17.343, 0.0], [0.0, 0.0, 27.165]], "elements": ["Sr", "Sr", "Sr", "Sr", "Sr", "Sr", "O", "O", "O", "O", "O", "O", "O", "O", "O", "O", "O", "O", "Hf", "Hf", "Hf", "Hf", "Hf", "Hf", "O", "O", "O", "O", "O", "O", "Sr", "Sr", "Sr", "Sr", "Sr", "Sr", "O", "O", "O", "O", "O", "O", "O", "O", "O", "O", "O", "O", "Hf", "Hf", "Hf", "Hf", "Hf", "Hf", "O", "O", "O", "O", "O", "O", "Ti", "Ti", "Ti", "Ti", "Ti", "Ti", "Ti", "Ti", "Ti", "Ti", "Ti", "Ti", "Ti", "Ti", "Ti", "Ti", "Ti", "Ti", "Ti", "Ti", "Ti", "Ti", "Ti", "Ti", "Ti", "Ti", "Ti", "Ti", "Ti", "Ti", "Ti", "Ti", "Ti", "Ti", "Ti", "Ti", "Ti", "Ti", "Ti", "Ti", "Ti", "Ti", "Ti", "Ti", "Ti", "Ti", "Ti", "Ti", "Ti", "Ti", "Ti", "Ti", "Ti", "Ti", "Ti", "Ti"], "positions_angstrom": [[5.719, 11.69, 11.704], [5.8, 0.108, 11.589], [5.839, 5.714, 11.586], [2.778, 14.581, 11.581], [2.84, 2.85, 11.575], [2.933, 8.698, 11.738], [5.311, 14.677, 11.83], [5.392, 2.847, 11.814], [5.495, 8.301, 11.881], [3.248, 17.33, 11.822], [3.31, 5.461, 11.82], [3.144, 11.885, 11.876], [1.45, 13.084, 10.01], [1.517, 1.506, 9.977], [1.63, 7.315, 10.034], [1.327, 15.995, 9.987], [1.376, 4.382, 9.968], [1.35, 10.193, 10.152], [2.88, -0.021, 9.75], [2.921, 5.733, 9.778], [2.847, 11.574, 9.828], [-0.044, 14.467, 9.776], [-0.004, 2.866, 9.743], [0.042, 8.616, 9.84], [4.387, 12.908, 9.508], [4.42, 1.318, 9.494], [4.481, 7.063, 9.503], [4.17, 15.776, 9.425], [4.229, 4.193, 9.424], [4.225, 10.001, 9.716], [2.909, 14.3, 7.725], [2.909, 2.738, 7.725], [2.909, 8.519, 7.725], [5.721, 17.191, 7.725], [5.721, 5.629, 7.725], [5.721, 11.41, 7.725], [2.471, 11.649, 7.725], [2.471, 0.087, 7.725], [2.471, 5.868, 7.725], [0.405, 14.539, 7.725], [0.405, 2.977, 7.725], [0.405, 8.758, 7.725], [4.238, 15.82, 6.043], [4.238, 4.258, 6.043], [4.238, 10.039, 6.043], [4.392, 12.93, 6.042], [4.392, 1.368, 6.042], [4.392, 7.149, 6.042], [0.056, 14.429, 5.801], [0.056, 2.867, 5.801], [0.056, 8.648, 5.801], [2.821, 17.32, 5.801], [2.821, 5.758, 5.801], [2.821, 11.539, 5.801], [1.328, 16.001, 5.5], [1.328, 4.439, 5.5], [1.328, 10.22, 5.5], [1.549, 13.111, 5.503], [1.549, 1.549, 5.503], [1.549, 7.33, 5.503], [3.32, 17.282, 13.801], [6.32, 17.612, 14.729], [5.315, 20.278, 13.782], [3.446, 22.515, 13.779], [8.031, 19.983, 14.743], [6.381, 22.743, 14.731], [5.665, 25.346, 13.83], [4.345, 27.435, 14.84], [8.562, 24.88, 14.821], [7.345, 27.334, 14.787], [5.906, 29.916, 14.822], [5.189, 32.368, 13.798], [8.769, 29.522, 13.824], [7.887, 32.193, 14.708], [5.216, 16.305, 16.649], [8.242, 16.533, 16.682], [6.92, 18.891, 17.02], [5.744, 21.182, 16.625], [4.148, 18.827, 16.654], [8.695, 21.544, 16.582], [7.314, 23.844, 16.971], [5.989, 26.166, 16.724], [4.556, 23.79, 16.78], [8.9, 26.372, 16.968], [7.977, 29.011, 16.658], [6.6, 31.37, 16.934], [5.069, 28.802, 17.02], [9.589, 31.248, 16.721], [3.712, 17.253, 19.214], [6.588, 17.253, 19.214], [5.356, 19.731, 19.214], [4.123, 22.208, 19.214], [8.232, 19.731, 19.214], [6.999, 22.208, 19.214], [5.766, 24.686, 19.214], [4.534, 27.164, 19.214], [8.643, 24.686, 19.214], [7.41, 27.164, 19.214], [6.178, 29.641, 19.214], [4.944, 32.119, 19.214], [9.054, 29.641, 19.214], [7.821, 32.119, 19.214], [5.082, 16.427, 21.527], [7.958, 16.427, 21.527], [6.725, 18.905, 21.527], [5.492, 21.383, 21.527], [3.849, 18.905, 21.527], [8.369, 21.383, 21.527], [7.136, 23.86, 21.527], [5.904, 26.338, 21.527], [4.26, 23.86, 21.527], [8.78, 26.338, 21.527], [7.547, 28.815, 21.527], [6.314, 31.293, 21.527], [4.67, 28.815, 21.527], [9.191, 31.293, 21.527]]}, "run_times": ["search of a film's placings with PET-MAD (116 atoms): 133 s on 16 vCPUs (AMD EPYC).", "r²SCAN+rVV10 relaxation of a slab, 5 runs (56 to 116 atoms): 101 to 1,729 s each on 16 vCPUs (AMD EPYC, Intel Xeon).", "r²SCAN+rVV10 levels of a slab (116 atoms): 125 s on 16 vCPUs (AMD EPYC)."]}